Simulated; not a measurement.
{"formula": "CaZn2", "space_group": "P6_3/mmc", "property": "phonon spectrum", "method": {"name": "harmonic phonons by finite displacements in r²SCAN", "program": "The DFT code for the forces and phonopy 4.13 for the interpolation, with our own scripts for the force constants and sums", "known_error": "In our tests on crystals that r²SCAN makes metals without moments, the entropy at 298 K was typically 2% from the measured one and at worst 13% too low (13 crystals), the highest optical frequency at Γ, without any longitudinal shift, typically 4% and at worst 14% (14), and the zone's boundary wasn't tested."}, "notes": ["The force constants are from frozen waves at 4 distinct wavevectors, on a superlattice that is at least 11 Å across.", "The electrons are smeared by 0.15 eV, which weakens any anomaly that comes from the Fermi surface.", "The sums over the modes are given whether or not the crystal survives to each temperature, and leave out anharmonicity, thermal expansion and the electrons' part.", "The k-points can move a metal's low modes far: in our tests a denser mesh raised one by half in one metal, and made a large imaginary one real in another.", "An instability that the Fermi surface causes between the calculated wavevectors could be missed, as could a weak one to a uniform strain.", "The Debye temperature is that of a Debye spectrum with the same mean frequency, and can lie far from the usual one, which rests on the sound waves.", "The dispersion's lines are in the reciprocal axes of the conventional cell, and run from Γ up to the wave that doubles the primitive cell. A point with * is interpolated, which is least sure for the lowest branches, and can make a real mode imaginary.", "The remaining notes are on the crystal's structure and ground state.", "A real form can lie above another if it is made at high pressure or temperature. DFT can also misrank two forms, as r²SCAN puts rutile above anatase, and hcp Co above bcc."], "caution": "The crystal's structure or ground state is in some doubt; see the notes after the results.", "values": {"has_imaginary_modes": false, "highest_frequency_cm-1": 213, "optical_frequencies_at_gamma_cm-1": [85, 85, 96, 96, 105, 105, 109, 110, 110, 111, 111, 113, 113, 116, 119, 119, 124, 124, 141, 145, 148, 158, 158, 170, 170, 170, 181, 199, 201, 203, 203, 211, 211], "frequencies_at_zone_boundary_cm-1": {"A": [49, 49, 49, 49, 83, 83, 107, 107, 107, 107, 110, 110, 116, 116, 116, 116, 117, 117, 117, 117, 121, 121, 156, 156, 163, 163, 163, 163, 178, 178, 199, 199, 208, 208, 208, 208], "M": [67, 74, 79, 82, 85, 85, 88, 94, 98, 103, 105, 106, 107, 111, 112, 117, 118, 118, 120, 120, 122, 126, 133, 141, 146, 153, 155, 156, 172, 176, 180, 195, 205, 206, 211, 213], "L": [74, 74, 79, 79, 90, 90, 92, 92, 106, 106, 106, 106, 106, 106, 116, 116, 117, 117, 118, 118, 124, 124, 141, 141, 145, 145, 157, 157, 170, 170, 187, 187, 211, 211, 213, 213]}, "dispersion_cm-1": {"(ζ, 0, 0)": {"ζ = 0": [0, 0, 0, 85, 85, 96, 96, 105, 105, 109, 110, 110, 111, 111, 113, 113, 116, 119, 119, 124, 124, 141, 145, 148, 158, 158, 170, 170, 170, 181, 199, 201, 203, 203, 211, 211], "ζ = 1/4*": [43, 43, 67, 84, 85, 96, 98, 99, 100, 102, 104, 104, 108, 111, 112, 112, 113, 118, 122, 123, 124, 138, 143, 147, 149, 158, 158, 161, 169, 174, 194, 201, 203, 208, 208, 212], "ζ = 1/2": [67, 74, 79, 82, 85, 85, 88, 94, 98, 103, 105, 106, 107, 111, 112, 117, 118, 118, 120, 120, 122, 126, 133, 141, 146, 153, 155, 156, 172, 176, 180, 195, 205, 206, 211, 213]}, "(ζ, ζ, 0)": {"ζ = 0": [0, 0, 0, 85, 85, 96, 96, 105, 105, 109, 110, 110, 111, 111, 113, 113, 116, 119, 119, 124, 124, 141, 145, 148, 158, 158, 170, 170, 170, 181, 199, 201, 203, 203, 211, 211], "ζ = 1/3*": [70, 70, 82, 85, 85, 91, 91, 93, 94, 94, 103, 103, 112, 112, 115, 115, 115, 115, 115, 120, 120, 124, 131, 138, 146, 146, 167, 169, 173, 173, 185, 185, 206, 206, 210, 210], "ζ = 1/2": [67, 74, 79, 82, 85, 85, 88, 94, 98, 103, 105, 106, 107, 111, 112, 117, 118, 118, 120, 120, 122, 126, 133, 141, 146, 153, 155, 156, 172, 176, 180, 195, 205, 206, 211, 213]}, "(0, 0, ζ)": {"ζ = 0": [0, 0, 0, 85, 85, 96, 96, 105, 105, 109, 110, 110, 111, 111, 113, 113, 116, 119, 119, 124, 124, 141, 145, 148, 158, 158, 170, 170, 170, 181, 199, 201, 203, 203, 211, 211], "ζ = 1/4*": [25, 25, 44, 71, 71, 105, 105, 106, 106, 106, 110, 110, 111, 111, 114, 114, 118, 118, 122, 122, 124, 131, 133, 159, 159, 164, 168, 168, 176, 177, 199, 200, 204, 204, 210, 210], "ζ = 1/2": [49, 49, 49, 49, 83, 83, 107, 107, 107, 107, 110, 110, 116, 116, 116, 116, 117, 117, 117, 117, 121, 121, 156, 156, 163, 163, 163, 163, 178, 178, 199, 199, 208, 208, 208, 208]}}, "density_of_states": {"bin_width_cm-1": 20, "percent_of_modes": [0, 1, 2, 7, 13, 30, 12, 11, 8, 5, 11]}, "mean_frequency_cm-1": 130, "mean_frequency_by_element_cm-1": {"Ca": 166, "Zn": 113}, "debye_temperature_of_the_mean_frequency_K": 250, "widest_gap_cm-1": 0, "zero_point_energy_meV_per_atom": 24.3, "vibrational_free_energy_meV_per_atom": {"50 K": 24, "100 K": 19, "200 K": -4, "298 K": -39, "600 K": -188, "1000 K": -447}, "vibrational_entropy_J_per_K_mol_atoms": {"50 K": 4.3, "100 K": 14.2, "200 K": 28.9, "298 K": 38.4, "600 K": 55.5, "1000 K": 68.1}, "isochoric_heat_capacity_J_per_K_mol_atoms": {"50 K": 9.6, "100 K": 18.6, "200 K": 23.0, "298 K": 24.1, "600 K": 24.7, "1000 K": 24.9}, "isochoric_specific_heat_at_298_K_J_per_g_K": 0.422, "mean_on_site_force_constant_N_per_m": {"Ca": 69, "Zn": 52}, "rms_displacement_along_one_axis_at_298_K_Å": {"Ca": 0.1, "Zn": 0.108}, "rms_displacement_along_one_axis_at_0_K_Å": {"Ca": 0.053, "Zn": 0.05}, "rms_displacement_by_axis_at_298_K_Å": {"Ca": {"c": 0.103, "perpendicular to c": 0.099}, "Zn": {"c": 0.102, "perpendicular to c": 0.112}}}, "measured": ["Measured on CaZn2 (Imma): standard entropy 101.7 J/(mol K) (298 K)."], "structure": {"cell": {"a": 5.534, "c": 8.808}, "sites": [["Ca", "4f", "1/3", "2/3", 0.0577], ["Zn", "2a", 0, 0, 0], ["Zn", "6h", 0.8351, 0.6702, 0.25]], "relaxed_in": "r²SCAN", "starting_structure": "a calculated one from the Materials Project"}, "ground_state": {"method": "r²SCAN", "program": "dft", "energy_above_hull_meV_per_atom": 21, "magnetic_order": "none"}, "notes_on_the_results": {"notes": ["The zone's boundary is listed only where a wave doubles the cell. The softest mode there has 78% of its kinetic energy on Zn and 22% on Ca, and moves the atoms mostly perpendicular to c.", "The spectrum has no gap wider than 6 cm⁻¹.", "The remaining notes are on the crystal's structure and ground state.", "The crystal lies 21 meV per atom above another structure of this formula, one from the Materials Project in space group Imma."]}, "run_times": {"this_property": ["r²SCAN single point (12 atoms, 600 k-points): 46 s on 4 vCPUs (Intel Xeon).", "r²SCAN single point, 22 runs: from 54 s (12 atoms, 600 k-points) to 4.1 min (24 atoms, 300 k-points) on 16 vCPUs, summing to 45 min.", "phonopy, phonon spectrum and thermal properties from given force constants (12 atoms): 2 s on 4 vCPUs (AMD EPYC).", "phonopy, phonon density of states from given force constants (12 atoms): 2 s on 4 vCPUs (AMD EPYC).", "phonopy, phonon dispersion from given force constants (12 atoms): 2 s on 4 vCPUs (AMD EPYC).", "Together these used 12 vCPU-hours."]}}